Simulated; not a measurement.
{"formula": "ScNiSb", "space_group": "F-43m", "property": "band gap under pressure", "method": {"name": "r²SCAN, from cells of slightly less and more volume with the shape and atoms relaxed, at 0 K", "program": "dft", "known_error": "In our tests of r²SCAN on nine mostly stiff crystals without moments, the gap's dE/d ln V was on average 1.0 eV from the measured one and its dE/dP 7 meV per GPa, though a soft crystal's error per GPa can be many times that."}, "notes": ["The slopes leave out spin–orbit coupling, which can change them."], "caution": "Some of these results are doubtful; see the notes after them.", "values": {"gap_slope_with_pressure_meV_per_GPa": 4.0, "gap_slope_with_log_volume_eV": -0.45, "least_direct_gap_slope_with_log_volume_eV": -1.77, "hydrostatic_bulk_modulus_GPa": 113}, "structure": {"cell": {"a": 6.077}, "sites": [["Sc", "4a", 0, 0, 0], ["Ni", "4c", 0.25, 0.25, 0.25], ["Sb", "4b", 0.5, 0.5, 0.5]], "relaxed_in": "r²SCAN", "starting_structure": "a calculated one from the Materials Project"}, "ground_state": {"method": "r²SCAN", "program": "dft", "energy_above_hull_meV_per_atom": 0, "band_gap_eV": 0.36, "band_gap_with_spin_orbit_eV": 0.33, "magnetic_order": "none"}, "notes_on_the_results": {"notes": ["With 1% less and more volume (steps of 0.01 in ln V), and the shape and atoms relaxed, the pressure changes by +1.15 and −1.10 GPa, which is a bulk modulus of 113 GPa.", "The r²SCAN gap changes by +5 meV when squeezed and by −4 meV when stretched, so dE/d ln V is −0.45 eV and dE/dP is 4.0 meV per GPa.", "The least direct gap changes by +18 meV when squeezed and by −18 meV when stretched, so its dE/d ln V is −1.77 eV and its dE/dP is 15.7 meV per GPa.", "A slope of under 1 eV in the volume is within the method's error, so even its sign is unsure.", "The remaining notes are on the crystal's structure and ground state.", "Without spin–orbit coupling, a narrow gap in r²SCAN of a compound of Sb, Te, Hg or Tl can be too wide as well as too narrow."]}, "run_times": {"this_property": ["r²SCAN relaxation in a fixed cell, 3 runs (3 atoms, 9×9×9 k-mesh, 1 step): 5 to 7 s each on 4 vCPUs, summing to 17 s.", "r²SCAN single point with band energies, 3 runs (3 atoms, bands at 34 k-points): from 2 s (432 k-points) to 4 s (7×7×7 k-mesh) on 4 vCPUs (AMD EPYC), summing to 10 s.", "Together these used 1.8 vCPU-minutes."]}}